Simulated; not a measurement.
{"material": "amorphous Ta₈₀P₂₀", "family": "amorphous metals", "design": {"base": "Ta", "second": "P", "second_percent": 20, "third": null, "third_percent": 0, "fourth": null, "fourth_percent": 0}, "nominal_atomic_percent": {"P": 20.0, "Ta": 80.0}, "method": "One cell of this glass, which learned potentials quenched from the melt and DFT then relaxed. One cell's values scatter about the glass's. So fast a quench leaves more disorder than a real glass has, and the composition may really crystallise or unmix. VASP then calculated the cells in r²SCAN at one k-point, without spin. A cell counts as relaxed if no force is over 0.15 eV/Å. A learned potential proposes how the ions follow a strain, and directions in which it slides are pinned. That can leave one cell's modulus a fifth too high. The moduli are Voigt's averages, an upper bound. Neighbours are counted within the mean of their solid-angle shells (but within 0.4 Å of the sum of their covalent radii for a pair of B or P with B, Si, P or Ge), and their means are over the atoms. The mean bond length is over all those pairs. The check against measurements used each kind of bond's median instead, and not this mean. The formation energy is from the elements' crystals and molecules, whose runs had their own cutoff and k-meshes, with no correction.", "check_against_measurements": {"summary": "Against measurements on amorphous metals, this method's mean error, and its root-mean-square error in a change, were: density 3% high and 9% (31 cases); Young's modulus 9% low and 17% (58 cases, and 2 with no value). Over amorphous materials of all sorts, they were 1% high and 2% for 50 bond lengths, and 1% high and 13% for 53 coordination numbers. No formation energy or thermal conductivity was compared. Magnetisations were compared almost only for alloys rich in Fe, Co and Ni. The spins start parallel, so a dilute alloy can keep a moment here and really be no ferromagnet, as Co₄₅Y₅₅ did, with 0.12 T.", "properties": {"density": {"bar": "missed, with an error in a change of 9%, against a bar of 5.5% and 80% for predicting no change", "least_change_taken_as_resolved": "10%"}, "Young's modulus": {"bar": "missed, with an error in a change of 17% (20% among films), against a bar of 11% and 81% for predicting no change", "least_change_taken_as_resolved": "22%"}}}, "atoms_in_the_cell": {"P": 20, "Ta": 80}, "density_g_per_cm3": 14.47, "youngs_modulus_gpa": null, "mean_coordination": 11.96, "mean_bond_length_angstrom": 2.941, "formation_energy_ev_per_atom": -0.272, "bulk_modulus_gpa": null, "shear_modulus_gpa": null, "failures": [], "structure_from_the_learned_potential": {"cubic_cell_side_angstrom": 12.005, "positions_angstrom": {"P": [[1.153, 0.626, 10.224], [9.001, 5.619, 9.767], [7.721, 0.841, 7.318], [3.098, 5.253, 11.741], [9.024, 2.753, 0.035], [11.186, 5.686, 0.633], [5.636, 10.726, 5.57], [7.264, 8.551, 8.035], [8.714, 10.322, 5.142], [1.6, 3.344, 2.209], [2.826, 1.353, 6.321], [8.077, 11.466, 9.853], [11.551, 3.787, 6.61], [2.856, 11.793, 2.73], [11.324, 6.517, 3.881], [9.873, 9.356, 9.726], [4.396, 7.195, 4.316], [6.922, 1.372, 2.414], [4.658, 3.864, 5.835], [5.195, 8.167, 11.528]], "Ta": [[7.351, 8.167, 1.037], [2.952, 1.793, 8.751], [5.329, 8.416, 6.382], [5.7, 5.74, 0.014], [1.102, 6.768, 11.422], [10.668, 11.752, 4.561], [0.387, 1.25, 2.717], [8.649, 5.458, 0.6], [11.148, 1.074, 11.828], [1.837, 10.491, 9.134], [4.429, 8.953, 8.905], [0.47, 4.218, 4.263], [6.177, 10.421, 11.06], [9.414, 0.88, 2.079], [10.906, 7.944, 1.688], [6.338, 10.825, 8.028], [0.072, 2.452, 8.858], [1.218, 5.815, 1.987], [5.986, 1.336, 9.134], [4.497, 6.203, 9.697], [9.188, 10.353, 12.0], [7.04, 5.955, 7.845], [6.673, 3.419, 1.057], [2.114, 3.829, 6.736], [7.341, 7.406, 10.318], [8.74, 6.846, 3.304], [5.636, 3.001, 3.759], [3.279, 5.036, 4.119], [6.338, 8.715, 3.596], [3.725, 6.189, 6.87], [4.947, 3.875, 8.244], [9.026, 1.785, 9.586], [11.743, 8.828, 8.196], [7.431, 3.234, 6.389], [11.014, 8.794, 5.219], [7.898, 0.728, 4.68], [6.983, 11.032, 1.723], [0.532, 1.628, 5.63], [6.411, 5.73, 5.198], [0.238, 11.228, 6.946], [9.254, 10.428, 7.458], [4.571, 1.174, 1.205], [10.303, 7.324, 10.946], [9.035, 9.741, 2.863], [1.691, 9.013, 1.739], [4.51, 3.132, 10.997], [1.189, 10.728, 4.357], [3.888, 0.009, 10.597], [4.446, 10.135, 1.359], [7.095, 1.071, 11.697], [1.681, 7.544, 4.101], [3.676, 9.631, 4.095], [3.933, 4.014, 1.67], [1.941, 7.464, 8.95], [2.157, 4.495, 9.504], [8.118, 8.048, 5.726], [5.142, 0.044, 3.668], [10.189, 2.64, 4.541], [1.752, 2.547, 11.765], [11.437, 10.72, 1.927], [10.931, 3.471, 1.756], [7.217, 3.956, 10.204], [10.875, 11.629, 9.428], [9.522, 7.349, 7.965], [0.564, 6.427, 6.299], [2.097, 8.903, 6.548], [1.799, 11.601, 0.456], [9.497, 4.01, 7.984], [2.902, 9.08, 11.209], [10.797, 4.037, 10.796], [5.334, 1.342, 6.363], [0.008, 9.609, 11.285], [9.614, 5.465, 5.617], [3.888, 7.278, 1.697], [10.134, 1.344, 7.031], [2.992, 2.143, 4.006], [11.684, 5.594, 8.673], [3.609, 11.132, 7.037], [6.14, 5.78, 2.591], [8.221, 3.98, 3.4]]}}, "structure_relaxed_by_dft": {"cubic_cell_side_angstrom": 12.01, "positions_angstrom": {"P": [[1.272, 0.691, 10.124], [8.997, 5.507, 9.698], [7.441, 1.791, 7.644], [3.149, 5.168, 11.424], [9.002, 2.663, 0.12], [11.091, 5.671, 0.708], [5.607, 10.933, 5.446], [7.303, 8.703, 8.16], [8.674, 10.652, 5.437], [1.543, 3.423, 2.178], [2.658, 0.915, 6.147], [7.905, 11.414, 9.857], [11.568, 3.964, 6.674], [2.617, 11.756, 2.58], [11.301, 6.566, 3.967], [9.998, 9.334, 9.922], [4.313, 7.278, 4.4], [6.809, 1.334, 2.373], [4.763, 4.018, 5.741], [5.231, 8.068, 11.55]], "Ta": [[7.43, 8.196, 1.007], [2.94, 1.723, 8.585], [5.42, 8.566, 6.344], [5.69, 5.693, 11.943], [1.077, 6.549, 11.428], [10.715, 11.795, 4.654], [0.322, 1.306, 2.823], [8.575, 5.436, 0.54], [11.262, 1.171, 11.917], [1.969, 10.382, 9.265], [4.667, 8.904, 8.965], [0.384, 4.216, 4.29], [6.165, 10.307, 11.093], [9.356, 0.852, 2.163], [10.809, 7.999, 1.704], [7.07, 11.178, 7.413], [12.009, 2.407, 8.784], [1.083, 5.92, 2.135], [5.788, 0.976, 9.227], [4.67, 6.093, 9.513], [9.239, 10.436, 0.086], [7.066, 6.042, 7.759], [6.603, 3.382, 0.999], [2.31, 3.615, 6.539], [7.366, 7.322, 10.297], [8.726, 6.958, 3.331], [5.539, 3.072, 3.613], [3.267, 5.109, 4.048], [6.313, 8.691, 3.55], [3.818, 6.163, 6.847], [5.097, 3.707, 8.143], [9.154, 1.486, 9.787], [11.881, 8.748, 8.313], [7.439, 3.437, 5.843], [11.11, 8.884, 5.284], [7.634, 0.768, 4.68], [6.897, 10.979, 1.774], [0.384, 1.704, 5.77], [6.449, 5.95, 5.095], [0.467, 11.327, 7.132], [9.662, 10.221, 7.643], [4.429, 1.276, 1.145], [10.312, 7.209, 10.954], [8.993, 9.822, 3.105], [1.698, 9.069, 1.824], [4.54, 3.042, 10.88], [1.367, 10.925, 4.598], [3.758, 11.99, 10.685], [4.353, 10.199, 1.292], [6.984, 1.001, 11.752], [1.674, 7.604, 4.202], [3.721, 9.663, 3.993], [3.849, 4.103, 1.534], [2.029, 7.323, 8.972], [2.252, 4.417, 9.228], [8.172, 8.237, 5.768], [4.897, 0.167, 3.56], [10.071, 2.654, 4.643], [1.776, 2.624, 11.678], [11.446, 10.736, 2.089], [10.936, 3.472, 1.766], [7.331, 3.748, 10.255], [11.157, 11.547, 9.603], [9.564, 7.329, 8.015], [0.685, 6.391, 6.456], [2.293, 8.885, 6.636], [1.667, 11.547, 0.315], [9.302, 3.762, 7.923], [2.915, 8.866, 11.245], [10.732, 3.961, 10.803], [5.156, 1.534, 6.261], [0.061, 9.41, 11.447], [9.582, 5.501, 5.639], [3.855, 7.291, 1.714], [9.787, 0.961, 7.034], [2.827, 2.139, 3.964], [11.603, 5.501, 8.721], [3.861, 11.112, 7.312], [6.121, 5.824, 2.502], [8.3, 4.107, 3.245]]}}, "notes_on_the_results": {"why_null": "Values of youngs_modulus_gpa, bulk_modulus_gpa and shear_modulus_gpa that aren't known to be sound are left out."}, "run_times": ["melt and quench on the learned potential PET-MAD-S 1.6, 6 runs (100 atoms): 6,676 to 6,729 s each on 4 vCPUs (AMD EPYC).", "r²SCAN relaxation in VASP, 6 runs (100 atoms): 981 to 3,443 s each on 16 vCPUs (AMD EPYC, Intel Xeon).", "r²SCAN elastic constants in VASP, 6 runs (100 atoms): 1,158 to 2,008 s each on 16 vCPUs (AMD EPYC, Intel Xeon)."]}